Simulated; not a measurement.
{"formula": "Ra2AmWO6", "space_group": "Fm-3m", "property": "electric field gradients and quadrupole couplings", "method": {"name": "r²SCAN+U (U = 3 eV on W)", "program": "dft", "known_error": "In our tests on 74 crystals, none a known magnet or with a U, 83 quadrupole couplings lay typically 10% from the measured ones, but small ones can be far off, and in four salts with nearly degenerate d orbitals Fe's Mössbauer splittings were mostly 1.6 to 3 times too large."}, "notes": ["The gradients are for atoms at rest. Vzz is the tensor's principal value of largest size. A coupling is the size of eQVzz/h, for the isotope's tabulated quadrupole moment Q (Stone, IAEA, INDC(NDS)-0833, 2021).", "Spin–orbit coupling is left out, which can move the gradients at and beside Am and W. In our tests it moved some heavy elements' by next to nothing, and Bi's in Bi₂Se₃ by over half.", "We haven't compared a gradient at Ra and W with measurement, so the known error doesn't cover it.", "The remaining notes are on the crystal's structure and ground state.", "Nearly all the compounds of Am and Ra from which the hull is built are copies of like elements' compounds, so a missing competing phase is likelier than usual.", "A partly filled 5f shell has several states in r²SCAN, and a calculation can end in one that is up to 0.1 eV per atom above the lowest, with another gap and another ranking of the magnetic orders. In our tests against measurement, r²SCAN bound trivalent americium too weakly, by about 0.8 eV for each Am atom, and tetravalent by 0.4. So it can make americium divalent where it really isn't.", "The ground state's moments on americium are the spins alone, without the orbital moments that spin–orbit coupling brings. In trivalent americium, the usual kind, the orbital moment cancels the spin, so americium may really have no moment.", "r²SCAN puts the filled 5f levels of americium too high and the empty ones too low, which can close a gap, and then makes its magnetic order unreliable.", "The magnetic orders were compared without spin–orbit coupling, which is strong on W, and can change which is lowest.", "r²SCAN+U can choose the wrong magnetic order, or give one to a crystal that really has none."], "caution": "Some of these results are doubtful; see the notes after them.", "structure": {"cell": {"a": 8.639}, "sites": [["Ra", "8c", 0.25, 0.25, 0.25], ["Am", "4a", 0, 0, 0], ["W", "4b", 0.5, 0.5, 0.5], ["O", "24e", 0.2732, 0, 0]], "relaxed_in": "r²SCAN+U (U = 3 eV on W)", "starting_structure": "a guess, made by putting other elements into another crystal's structure, with its cell estimated from like compounds, by learned potentials and a fit to DFT's volumes"}, "values": {"sites": {"Ra": {"Vzz_1e21_V_per_m2": -0.07, "asymmetry": 0.0}, "Am": {"Vzz_1e21_V_per_m2": null}, "W": {"Vzz_1e21_V_per_m2": -0.22, "asymmetry": 0.0}, "O": {"Vzz_1e21_V_per_m2": 0.52, "asymmetry": 0.02, "Vzz_axis": "along ⟨100⟩ (towards a neighbouring W)", "isotope": "17O", "quadrupole_coupling_size_MHz": 0.324, "highest_NQR_line_MHz": 0.097}}}, "ground_state": {"method": "r²SCAN+U", "program": "dft", "energy_above_hull_meV_per_atom": 2, "magnetic_order": "ferromagnetic", "kind_of_order_is_decided_in_this_method": false}, "notes_on_the_results": {"notes": ["In 10²¹ V/m², Vzz comes out as +0.45 (asymmetry 0.00) at Am. That isn't given as a value, since the f shell may be partly filled, and this calculation can't be relied on for which of its orbitals are filled.", "Among the atoms of O, Vzz lies along 3 different directions.", "By Löwdin's projections, O's p orbital along the axis of Vzz holds 1.62 electrons, and the two across it 1.66 each on average. These counts move charge from anions to cations, so they compare only between sites with like neighbours, and to about 0.03 electron. In our tests an imbalance of under 0.2 electron followed the gradient poorly.", "At Ra and W, a coarser mesh of k-points may change the gradient by up to a quarter, or by 0.04 × 10²¹ V/m² where it is small.", "The gradients are those of the magnetic state, whose order, uneven filling of the orbitals or slight distortion can give a site a gradient or an asymmetry that the structure's symmetry forbids. Where it makes a site's atoms differ, the largest is given. Vzz runs from +0.50 to +0.52 at O. An NQR line leaves out the hyperfine field of that order, which would split it.", "The remaining notes are on the crystal's structure and ground state.", "The crystal's relaxation began in space group I4/m with 10 atoms in the primitive cell, and ended within 0.03 Å of the higher symmetry of space group Fm-3m.", "The lowest calculated mixture of competing phases rests on the fitted energy of W, with which that metal's compounds are usually off by 0.1 eV for each of its atoms, and seldom by over 0.3. Alloys and other metal-rich compounds of W are left out in r²SCAN+U, and one of them might lower the mixture.", "The magnetic order is undecided, since the lowest states are too close to rank with confidence.", "The electrons with a U may settle in several states, and this is the lowest that a search found in this cell.", "The crystal comes out as a metal with its U, which suits insulators: a U favours moments, and an order of charges or orbitals that would open a gap can be missed."]}, "run_times": {"this_property": ["r²SCAN+U single point with electric field gradients, 2 runs (10 atoms, spin-polarised): 51 s (1,152 k-points) and 99 s (2,400 k-points) on 16 vCPUs (Intel Xeon).", "r²SCAN+U single point (10 atoms, 8×8×8 k-mesh, spin-polarised): 37 s on 16 vCPUs (Intel Xeon).", "Together these used 50 vCPU-minutes."]}}